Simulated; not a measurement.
{"formula": "C16H12F2N2O", "space_group": "P-1", "property": "refractive index and optical absorption", "method": {"name": "r²SCAN+rVV10 by independent particles, moved to HSE06's gap, without excitons, local fields, phonons or spin–orbit coupling", "program": "dft", "known_error": "In our tests on three crystals of molecules or rare-gas atoms the refractive index was 6 to 9% too high, partly because their relaxed cells are denser than the measured ones."}, "notes": ["Local fields, which are strong in a molecule or a molecular ion, would lower the index most along its bonds, and can halve the birefringence, though they hardly changed a carbonate's.", "The onsets rest on HSE06's gap, which is too narrow in such crystals, and leave out excitons, which lower a real edge and so take back much of that error, or reverse it. In our two tests, that gap lay 0.3 and 0.4 eV above the measured edge of absorption.", "Coordinates of k are in the reciprocal axes of the conventional cell.", "The remaining notes are on the crystal's structure and ground state.", "In a crystal of molecules, the gap in r²SCAN+rVV10 was typically 35 to 45% narrower than by G₀W₀ in our tests."], "values": {"refractive_index_at_long_wavelengths": 1.83, "electronic_permittivity": 3.33, "refractive_index_at_589_nm": 1.9, "refractive_index_at_589_nm_by_polarisation": {"at 24° from a": 1.72, "at 62° from c": 1.91, "at 44° from b": 2.07}, "birefringence_at_long_wavelengths": 0.277, "birefringence_at_589_nm": 0.353, "abbe_number": 12, "onset_of_direct_absorption_at_1_per_μm_eV": 2.96, "onset_above_band_gap_eV": 0.07, "onset_of_direct_absorption_at_10_per_μm_eV": 3.98, "direct_absorption_at_589_nm_per_μm": 0, "efficiency_of_an_ideal_solar_cell_0.5_μm_thick_by_direct_absorption_percent": 4.1}, "structure": {"cell": {"a": 7.124, "b": 7.978, "c": 12.682, "alpha": 91.56, "beta": 104.31, "gamma": 115.68}, "sites": [["C", "2i", 0.0266, 0.3153, 0.4063], ["C", "2i", 0.0227, 0.2598, 0.9542], ["C", "2i", 0.0241, 0.2115, 0.0575], ["C", "2i", 0.0654, 0.0423, 0.6873], ["C", "2i", 0.1239, 0.0616, 0.3992], ["C", "2i", 0.1653, 0.7897, 0.6777], ["C", "2i", 0.1696, 0.2416, 0.445], ["C", "2i", 0.1741, 0.4394, 0.9424], ["C", "2i", 0.1763, 0.3389, 0.1524], ["C", "2i", 0.2084, 0.9671, 0.7244], ["C", "2i", 0.2346, 0.8219, 0.3953], ["C", "2i", 0.3227, 0.7135, 0.7227], ["C", "2i", 0.3192, 0.6556, 0.8356], ["C", "2i", 0.3247, 0.515, 0.1435], ["C", "2i", 0.3256, 0.5693, 0.0387], ["C", "2i", 0.465, 0.7871, 0.931], ["H", "2i", 0.0646, 0.4546, 0.4424], ["H", "2i", 0.0914, 0.9264, 0.9327], ["H", "2i", 0.0916, 0.8371, 0.1198], ["H", "2i", 0.1031, 0.181, 0.725], ["H", "2i", 0.0731, 0.713, 0.3921], ["H", "2i", 0.1761, 0.2962, 0.2326], ["H", "2i", 0.2512, 0.8276, 0.3119], ["H", "2i", 0.3169, 0.3205, 0.5118], ["H", "2i", 0.3536, 0.0487, 0.792], ["H", "2i", 0.3602, 0.7937, 0.4477], ["H", "2i", 0.4432, 0.6146, 0.2155], ["H", "2i", 0.422, 0.0723, 0.0767], ["O", "2i", 0.2696, 0, 0.4441], ["N", "2i", 0.1751, 0.4863, 0.8404], ["N", "2i", 0.4699, 0.7451, 0.0304], ["F", "2i", 0.2873, 0.5639, 0.6513], ["F", "2i", 0.4684, 0.1505, 0.2675]], "relaxed_in": "r²SCAN+rVV10", "starting_structure": "a measured one from the Crystallography Open Database"}, "ground_state": {"method": "r²SCAN+rVV10", "program": "dft", "energy_above_hull_meV_per_atom": 294, "magnetic_order": "none"}, "notes_on_the_results": {"notes": ["Every transition is moved up by 0.81 eV, which makes the least direct gap 2.96 eV, as in HSE06. The band gap in HSE06 is 2.89 eV, and without phonons nothing is absorbed between the two.", "The transition across r²SCAN+rVV10's least direct gap, at the zone-boundary point k = (0, 0, 0.5), is weak: its Kane energy 2|p|²/m is 0.27 eV, as a mean over polarisations. The first transition at that point whose mean Kane energy is 1 eV or more lies 1.54 eV higher.", "Some polarisation reaches 1 per μm at 2.96 eV, and at 4.04 eV all of them do, a spread of 1.08 eV. The first polarisation lies at 45° from b and the last at 23° from b, 55° apart. In between, the strongest absorption falls back to 0.05 per μm, at 3.68 eV.", "Up to 10 eV, the mean ε₂, smoothed by 0.1 eV, has 7 peaks, of which the lowest in energy and the most prominent are 0.59 at 3.3 eV, 3.6 at 4.7 eV, 4.2 at 5.4 eV and 3.1 at 6.6 eV.", "Sunlight (AM1.5G) offers 2.5 mA/cm² above the band gap of 2.89 eV, of which a film 500 nm thick on a mirror, with no reflection at its front, absorbs 1.7 by direct transitions. With only the radiative loss of a perfect absorber with that gap, a film's efficiency would be 4.1%.", "The remaining notes are on the crystal's structure and ground state.", "Its volume ends 9% smaller than in the measured structure from which it began. The calculation leaves out thermal and zero-point expansion."]}, "run_times": {"this_property": ["HSE06 single point with band energies (66 atoms, 18 k-points, bands at 6 k-points): 63 s on 32 vCPUs (Intel Xeon).", "r²SCAN+rVV10 single point with independent-particle optics (66 atoms, 32 k-points, 260 bands, k·p interpolation between the k-points): 1.7 min on 16 vCPUs (Intel Xeon).", "r²SCAN+rVV10 single point with independent-particle optics (66 atoms, 32 k-points, 1 k-point for the optics, 85 empty bands): 60 s on 16 vCPUs (Intel Xeon).", "Together these used 77 vCPU-minutes."]}}